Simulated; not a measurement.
{"series": "on β-Si₃N₄(0001) with 6.0 NH₂ and 6.0 NH per nm²: MCl₄ binds at N–H and loses Cl as HCl", "what_changes": "the central atom M", "about": "These values are gathered from the members' own records, and the series may have further members that aren't given here. A pair of members is compared in the methods that have both. The methods disagree on it if two put it in opposite orders, each by more than any stated margin, and it's otherwise too close to tell if one is within that margin. Signs are counted likewise. A percentage is null where the mean size is within the margin. Agreement between methods doesn't show that they're right.", "quantities": [{"quantity": "the barrier from the lowest earlier minimum on the surface to the saddle, in eV", "methods_and_checks": ["Plane-wave PAW DFT on slabs in VASP 6.6.1, with no zero-point terms. A learned potential proposed the structures, r²SCAN+rVV10 converged them, and any other method is a single point on those. This sort of step missed our check against measurements. Against 4 measured apparent activation energies, of silanes with silica's OH and of water with Al–CH₃, with zero-point terms added, r²SCAN+rVV10 was off by 0.27 eV on average (31% of their mean size), and too low in 2. On the same structures the error was 0.26 eV (30%) in HSE06-D3(BJ), 0.28 eV (33%) in rev-vdW-DF2, 0.48 eV (56%) in RPBE. Of 5 differences over 0.3 eV between those cases, r²SCAN+rVV10 had the right sign in 3, and was off by 0.45 eV (55%) on average. One reference was measured in supercritical CO₂, and one is our slope through two measured rates. No barrier of a metal precursor, or on a nitride, was checked. As a rough test of energies, one molecule's ligand exchanges in r²SCAN+rVV10 released this share of a whole cycle's measured heat, which includes the film's condensation: 72% for Al₂O₃. These checks, and any counts of repeated searches, are from calculations in our DFT code, another code. On our DFT code's structures for 81 cases, VASP's barriers and energies differed from that code's by a mean 0.016 eV in r²SCAN+rVV10 (1.4% of their mean size), by 0.009 eV or less in HSE06-D3(BJ) and RPBE (under 1%), and by 0.031 eV in rev-vdW-DF2 (3%). In the 38 quickest of 64 cases that were repeated whole, r²SCAN+rVV10's values differed by a median 0.013 eV (1%). But three of those searches ended with another path or site, and had values up to fourfold, or 1.5 eV, apart. RPBE has no dispersion term, so can put a state that dispersion binds, as it does a large adsorbed molecule, far too high. The methods' agreement is therefore also counted without it. A value “on a cluster” is a hybrid's on the slab, corrected to the named method on a cluster that is cut from it, and so isn't independent of that hybrid's."], "members": [{"member": "Ge", "note": "Its own record lists a doubt.", "r²SCAN+rVV10": 0.55, "HSE06-D3(BJ)": 0.59, "rev-vdW-DF2": 0.58, "RPBE": 0.56, "ωB97M-V on a cluster": 0.57}, {"member": "Sn", "r²SCAN+rVV10": 1.29, "HSE06-D3(BJ)": 1.23, "rev-vdW-DF2": 1.2, "RPBE": 1.21}], "agreement": {"margin": 0.03, "all methods but RPBE and ωB97M-V on a cluster": {"on_each_member's_sign": {"agree": 2, "disagree": 0}, "on_each_pair's_order": {"agree": 1, "disagree": 0}}, "all methods": {"on_each_member's_sign": {"agree": 2, "disagree": 0}, "on_each_pair's_order": {"agree": 1, "disagree": 0}}, "HSE06-D3(BJ) against r²SCAN+rVV10": {"on_each_member's_sign": {"agree": 2, "disagree": 0}, "on_each_pair's_order": {"agree": 1, "disagree": 0}, "mean_difference": -0.01, "mean_absolute_difference_as_percent_of_the_mean_size": 5.4, "mean_absolute_difference_in_changes_between_members_as_percent_of_their_mean_size": 13.5}, "rev-vdW-DF2 against r²SCAN+rVV10": {"on_each_member's_sign": {"agree": 2, "disagree": 0}, "on_each_pair's_order": {"agree": 1, "disagree": 0}, "mean_difference": -0.03, "mean_absolute_difference_as_percent_of_the_mean_size": 6.5, "mean_absolute_difference_in_changes_between_members_as_percent_of_their_mean_size": 16.2}, "RPBE against r²SCAN+rVV10": {"on_each_member's_sign": {"agree": 2, "disagree": 0}, "on_each_pair's_order": {"agree": 1, "disagree": 0}, "mean_difference": -0.035, "mean_absolute_difference_as_percent_of_the_mean_size": 4.9, "mean_absolute_difference_in_changes_between_members_as_percent_of_their_mean_size": 12.2}}}, {"quantity": "the saddle's energy from the gas, in eV", "methods_and_checks": ["Plane-wave PAW DFT on slabs in VASP 6.6.1, with no zero-point terms. A learned potential proposed the structures, r²SCAN+rVV10 converged them, and any other method is a single point on those. This sort of step missed our check against measurements. Against 4 measured apparent activation energies, of silanes with silica's OH and of water with Al–CH₃, with zero-point terms added, r²SCAN+rVV10 was off by 0.27 eV on average (31% of their mean size), and too low in 2. On the same structures the error was 0.26 eV (30%) in HSE06-D3(BJ), 0.28 eV (33%) in rev-vdW-DF2, 0.48 eV (56%) in RPBE. Of 5 differences over 0.3 eV between those cases, r²SCAN+rVV10 had the right sign in 3, and was off by 0.45 eV (55%) on average. One reference was measured in supercritical CO₂, and one is our slope through two measured rates. No barrier of a metal precursor, or on a nitride, was checked. As a rough test of energies, one molecule's ligand exchanges in r²SCAN+rVV10 released this share of a whole cycle's measured heat, which includes the film's condensation: 72% for Al₂O₃. These checks, and any counts of repeated searches, are from calculations in our DFT code, another code. On our DFT code's structures for 81 cases, VASP's barriers and energies differed from that code's by a mean 0.016 eV in r²SCAN+rVV10 (1.4% of their mean size), by 0.009 eV or less in HSE06-D3(BJ) and RPBE (under 1%), and by 0.031 eV in rev-vdW-DF2 (3%). In the 38 quickest of 64 cases that were repeated whole, r²SCAN+rVV10's values differed by a median 0.013 eV (1%). But three of those searches ended with another path or site, and had values up to fourfold, or 1.5 eV, apart. RPBE has no dispersion term, so can put a state that dispersion binds, as it does a large adsorbed molecule, far too high. The methods' agreement is therefore also counted without it. A value “on a cluster” is a hybrid's on the slab, corrected to the named method on a cluster that is cut from it, and so isn't independent of that hybrid's."], "members": [{"member": "Ge", "note": "Its own record lists a doubt.", "r²SCAN+rVV10": -0.05, "HSE06-D3(BJ)": -0.16, "rev-vdW-DF2": 0.05, "RPBE": 1.26, "ωB97M-V on a cluster": -0.09}, {"member": "Sn", "r²SCAN+rVV10": 0.11, "HSE06-D3(BJ)": -0.09, "rev-vdW-DF2": 0.16, "RPBE": 1.31, "ωB97M-V on a cluster": 0.03}], "agreement": {"margin": 0.03, "all methods but RPBE and ωB97M-V on a cluster": {"on_each_member's_sign": {"agree": 0, "disagree": 2}, "on_each_pair's_order": {"agree": 1, "disagree": 0}}, "all methods": {"on_each_member's_sign": {"agree": 0, "disagree": 2}, "on_each_pair's_order": {"agree": 1, "disagree": 0}}, "HSE06-D3(BJ) against r²SCAN+rVV10": {"on_each_member's_sign": {"agree": 1, "disagree": 1}, "on_each_pair's_order": {"agree": 1, "disagree": 0}, "mean_difference": -0.155, "mean_absolute_difference_as_percent_of_the_mean_size": 193.8, "mean_absolute_difference_in_changes_between_members_as_percent_of_their_mean_size": 56.3}, "rev-vdW-DF2 against r²SCAN+rVV10": {"on_each_member's_sign": {"agree": 1, "disagree": 1}, "on_each_pair's_order": {"agree": 1, "disagree": 0}, "mean_difference": 0.075, "mean_absolute_difference_as_percent_of_the_mean_size": 93.8, "mean_absolute_difference_in_changes_between_members_as_percent_of_their_mean_size": 31.2}, "RPBE against r²SCAN+rVV10": {"on_each_member's_sign": {"agree": 1, "disagree": 1}, "on_each_pair's_order": {"agree": 1, "disagree": 0}, "mean_difference": 1.25, "mean_absolute_difference_as_percent_of_the_mean_size": 1568.7, "mean_absolute_difference_in_changes_between_members_as_percent_of_their_mean_size": 68.8}, "ωB97M-V on a cluster against r²SCAN+rVV10": {"on_each_member's_sign": {"agree": 1, "disagree": 0, "too_close_to_tell": 1}, "on_each_pair's_order": {"agree": 1, "disagree": 0}, "mean_difference": -0.06, "mean_absolute_difference_as_percent_of_the_mean_size": 75.0, "mean_absolute_difference_in_changes_between_members_as_percent_of_their_mean_size": 25.0}}}, {"quantity": "the adsorption energy, in eV", "methods_and_checks": ["Plane-wave PAW DFT on slabs in VASP 6.6.1, with no zero-point terms. A learned potential proposed the structures, r²SCAN+rVV10 converged them, and any other method is a single point on those. This sort of step missed our check against measurements. Against 4 measured apparent activation energies, of silanes with silica's OH and of water with Al–CH₃, with zero-point terms added, r²SCAN+rVV10 was off by 0.27 eV on average (31% of their mean size), and too low in 2. On the same structures the error was 0.26 eV (30%) in HSE06-D3(BJ), 0.28 eV (33%) in rev-vdW-DF2, 0.48 eV (56%) in RPBE. Of 5 differences over 0.3 eV between those cases, r²SCAN+rVV10 had the right sign in 3, and was off by 0.45 eV (55%) on average. One reference was measured in supercritical CO₂, and one is our slope through two measured rates. No barrier of a metal precursor, or on a nitride, was checked. As a rough test of energies, one molecule's ligand exchanges in r²SCAN+rVV10 released this share of a whole cycle's measured heat, which includes the film's condensation: 72% for Al₂O₃. These checks, and any counts of repeated searches, are from calculations in our DFT code, another code. On our DFT code's structures for 81 cases, VASP's barriers and energies differed from that code's by a mean 0.016 eV in r²SCAN+rVV10 (1.4% of their mean size), by 0.009 eV or less in HSE06-D3(BJ) and RPBE (under 1%), and by 0.031 eV in rev-vdW-DF2 (3%). In the 38 quickest of 64 cases that were repeated whole, r²SCAN+rVV10's values differed by a median 0.013 eV (1%). But three of those searches ended with another path or site, and had values up to fourfold, or 1.5 eV, apart. RPBE has no dispersion term, so can put a state that dispersion binds, as it does a large adsorbed molecule, far too high. The methods' agreement is therefore also counted without it. A value “on a cluster” is a hybrid's on the slab, corrected to the named method on a cluster that is cut from it, and so isn't independent of that hybrid's."], "members": [{"member": "Ge", "note": "Its own record lists a doubt.", "r²SCAN+rVV10": -0.61, "HSE06-D3(BJ)": -0.75, "rev-vdW-DF2": -0.53, "RPBE": 0.7, "ωB97M-V on a cluster": -0.66}, {"member": "Sn", "r²SCAN+rVV10": -1.19, "HSE06-D3(BJ)": -1.32, "rev-vdW-DF2": -1.04, "RPBE": 0.09}], "agreement": {"margin": 0.03, "all methods but RPBE and ωB97M-V on a cluster": {"on_each_member's_sign": {"agree": 2, "disagree": 0}, "on_each_pair's_order": {"agree": 1, "disagree": 0}}, "all methods": {"on_each_member's_sign": {"agree": 0, "disagree": 2}, "on_each_pair's_order": {"agree": 1, "disagree": 0}}, "HSE06-D3(BJ) against r²SCAN+rVV10": {"on_each_member's_sign": {"agree": 2, "disagree": 0}, "on_each_pair's_order": {"agree": 1, "disagree": 0}, "mean_difference": -0.135, "mean_absolute_difference_as_percent_of_the_mean_size": 15.0, "mean_absolute_difference_in_changes_between_members_as_percent_of_their_mean_size": 1.7}, "rev-vdW-DF2 against r²SCAN+rVV10": {"on_each_member's_sign": {"agree": 2, "disagree": 0}, "on_each_pair's_order": {"agree": 1, "disagree": 0}, "mean_difference": 0.115, "mean_absolute_difference_as_percent_of_the_mean_size": 12.8, "mean_absolute_difference_in_changes_between_members_as_percent_of_their_mean_size": 12.1}, "RPBE against r²SCAN+rVV10": {"on_each_member's_sign": {"agree": 0, "disagree": 2}, "on_each_pair's_order": {"agree": 1, "disagree": 0}, "mean_difference": 1.29, "mean_absolute_difference_as_percent_of_the_mean_size": 143.9, "mean_absolute_difference_in_changes_between_members_as_percent_of_their_mean_size": 5.2}}}, {"quantity": "the reaction energy, in eV", "methods_and_checks": ["Plane-wave PAW DFT on slabs in VASP 6.6.1, with no zero-point terms. A learned potential proposed the structures, r²SCAN+rVV10 converged them, and any other method is a single point on those. This sort of step missed our check against measurements. Against 4 measured apparent activation energies, of silanes with silica's OH and of water with Al–CH₃, with zero-point terms added, r²SCAN+rVV10 was off by 0.27 eV on average (31% of their mean size), and too low in 2. On the same structures the error was 0.26 eV (30%) in HSE06-D3(BJ), 0.28 eV (33%) in rev-vdW-DF2, 0.48 eV (56%) in RPBE. Of 5 differences over 0.3 eV between those cases, r²SCAN+rVV10 had the right sign in 3, and was off by 0.45 eV (55%) on average. One reference was measured in supercritical CO₂, and one is our slope through two measured rates. No barrier of a metal precursor, or on a nitride, was checked. As a rough test of energies, one molecule's ligand exchanges in r²SCAN+rVV10 released this share of a whole cycle's measured heat, which includes the film's condensation: 72% for Al₂O₃. These checks, and any counts of repeated searches, are from calculations in our DFT code, another code. On our DFT code's structures for 81 cases, VASP's barriers and energies differed from that code's by a mean 0.016 eV in r²SCAN+rVV10 (1.4% of their mean size), by 0.009 eV or less in HSE06-D3(BJ) and RPBE (under 1%), and by 0.031 eV in rev-vdW-DF2 (3%). In the 38 quickest of 64 cases that were repeated whole, r²SCAN+rVV10's values differed by a median 0.013 eV (1%). But three of those searches ended with another path or site, and had values up to fourfold, or 1.5 eV, apart. RPBE has no dispersion term, so can put a state that dispersion binds, as it does a large adsorbed molecule, far too high. The methods' agreement is therefore also counted without it. A value “on a cluster” is a hybrid's on the slab, corrected to the named method on a cluster that is cut from it, and so isn't independent of that hybrid's."], "members": [{"member": "Ge", "note": "Its own record lists a doubt.", "r²SCAN+rVV10": -0.11, "HSE06-D3(BJ)": -0.29, "rev-vdW-DF2": -0.09, "RPBE": 0.5, "ωB97M-V on a cluster": -0.28}, {"member": "Sn", "r²SCAN+rVV10": 0.17, "HSE06-D3(BJ)": -0.03, "rev-vdW-DF2": 0.17, "RPBE": 0.74, "ωB97M-V on a cluster": 0.03}], "agreement": {"margin": 0.03, "all methods but RPBE and ωB97M-V on a cluster": {"on_each_member's_sign": {"agree": 1, "disagree": 0, "too_close_to_tell": 1}, "on_each_pair's_order": {"agree": 1, "disagree": 0}}, "all methods": {"on_each_member's_sign": {"agree": 0, "disagree": 1, "too_close_to_tell": 1}, "on_each_pair's_order": {"agree": 1, "disagree": 0}}, "HSE06-D3(BJ) against r²SCAN+rVV10": {"on_each_member's_sign": {"agree": 1, "disagree": 0, "too_close_to_tell": 1}, "on_each_pair's_order": {"agree": 1, "disagree": 0}, "mean_difference": -0.19, "mean_absolute_difference_as_percent_of_the_mean_size": 135.7, "mean_absolute_difference_in_changes_between_members_as_percent_of_their_mean_size": 7.1}, "rev-vdW-DF2 against r²SCAN+rVV10": {"on_each_member's_sign": {"agree": 2, "disagree": 0}, "on_each_pair's_order": {"agree": 1, "disagree": 0}, "mean_difference": 0.01, "mean_absolute_difference_as_percent_of_the_mean_size": 7.1, "mean_absolute_difference_in_changes_between_members_as_percent_of_their_mean_size": 7.1}, "RPBE against r²SCAN+rVV10": {"on_each_member's_sign": {"agree": 1, "disagree": 1}, "on_each_pair's_order": {"agree": 1, "disagree": 0}, "mean_difference": 0.59, "mean_absolute_difference_as_percent_of_the_mean_size": 421.4, "mean_absolute_difference_in_changes_between_members_as_percent_of_their_mean_size": 14.3}, "ωB97M-V on a cluster against r²SCAN+rVV10": {"on_each_member's_sign": {"agree": 1, "disagree": 0, "too_close_to_tell": 1}, "on_each_pair's_order": {"agree": 1, "disagree": 0}, "mean_difference": -0.155, "mean_absolute_difference_as_percent_of_the_mean_size": 110.7, "mean_absolute_difference_in_changes_between_members_as_percent_of_their_mean_size": 10.7}}}]}